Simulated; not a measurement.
{"film": "amorphous In–Ga oxide (In:Ga = 3:1)", "defect": "one added H", "method": "Plane-wave PAW DFT in VASP 6.6.1, with the potentials In_d, Ga_d_GW, Zn, O and H, at 450 eV, in a periodic amorphous cell of about 72 metal atoms, made self-consistent at the one k-point (¼, ¼, ¼). Each run begins with a rough one in PBEsol, which in a charged cell gives a BRMIX warning, as it starts from neutral atoms. Every run is a single point at a structure that r²SCAN relaxed in our DFT code, in a cell that a learned potential had quenched. A defect's structure is a minimum from a search about one site. It needn't be the lowest there, nor its charge the stable one. The cell has one defect for about 100 O, and a uniform background cancels any charge. Its O are matched to the perfect film's by the least movement, which also names any vacant site, and a distance from the defect is from the nearest of that site and its H. r²SCAN and LAK are meta-GGAs, and HSE06 is a screened hybrid. A quadrupole coupling, as NMR sees it, is C_Q = eQV_zz/h, where V_zz is the largest principal value in size of the electric field gradient at the nucleus, with the atoms at rest and no spin. η is that tensor's asymmetry, from 0 to 1, and near 1 the sign of C_Q means little. Q is 2.85783 for ²H, −25.58 for ¹⁷O, 772 for ¹¹⁵In, 107 for ⁷¹Ga and 122 for ⁶⁷Zn, in mb (Pyykkö, Mol. Phys. 116, 1328, 2018), the last good to 8%. The cores are frozen, so their polarisation is left out. The atoms described are any H, any hydroxyl's O, the nearest metal to any H on metal and, where electrons are trapped, the nearby metal or pair of metals whose spheres gain most s electrons in r²SCAN. Beside an H, those must also match the metals that hold the electrons in our DFT code. If that leaves no O or no metal, the most changed one is added, which is that within 4 Å whose 1s level the defect moves most, up or down. In, Ga and Zn count as bonded to O within 2.65, 2.35 and 2.5 Å, and to H within 2.45, 2.2 and 2.25, and H to O within 1.3.", "film's_making": "The film is modelled by 8 cubic, periodic and stoichiometric cells of 180 atoms, with no surface and no hydrogen of their own. A learned potential cooled each from a melt, at 10 K/ps from 1,900 to 700 K, at no pressure. r²SCAN relaxed the cells to zero pressure, though a cube keeps a shear stress of about 1 GPa, and aged them: it put a vacancy (neutral, and +2) or a proton at each O, or a hydride beside each metal atom, relaxed, undid that and relaxed again, and kept any form that was over 0.04 eV lower with no O–O or metal–metal bond. A wider search can still find lower ones. A sputtered or ALD film isn't made so, and its structure may differ.", "known_errors": "Against PySCF's r²SCAN with all electrons in 11 small molecules, the gradients at In, Ga and Zn were on average 10 to 12% too small with the usual potentials, and 2 to 4% with semicore ones, which free the next s and p shells. With either they were about 4% too small at O, and 3% too large at H. In four cells of amorphous InGaZnO₄, semicore potentials raised In's by 10%, Ga's by 9% and Zn's by 4%. No value here is corrected for that. In five defects' cells with the usual potentials, a cutoff of 600 eV or four k-points moved an element's in r²SCAN by under 1% on average. No larger cell was tried, and no second code has repeated a film.", "lab_check": "Against seven measured couplings of Zn, Ga and O in crystalline oxides and hydroxides, r²SCAN's median miss was 20%, which misses our bar of 15%, LAK's 20% and HSE06's 18%. r²SCAN's were 20 to 26% too small at three Ga, 43% at the one Zn, and up to 17% too large at three O. With semicore potentials, which we tried afterwards, its median miss was 18%. We found none at In or H, or in a film.", "series": "Quadrupole couplings: added H atoms in amorphous In–Ga oxide (In:Ga = 3:1)", "cell": {"name": "cell 5, site 89", "atoms_with_no_defect": "In54 Ga18 O108", "side_Å": 13.21, "film's_density_g/cm³": 6.51}, "charge": "+1", "hydrogen_is": "a hydroxyl", "atoms_within_4_Å_of_the_defect_or_described_below,_by_their_numbers_in_this_cell,_xyz_in_Å": "H 180: 0.00 0.00 0.00; O 154: -0.91 0.31 0.35; O 85: 1.35 -0.38 -0.50; In 42: 0.15 -2.01 -1.33; In 2: 0.06 1.71 1.71; O 139: -1.21 -0.53 -2.37; O 138: -0.37 -2.00 1.86; O 89: 1.16 2.54 -0.13; In 47: -2.49 0.64 -1.14; In 10: 2.14 1.22 -1.53; O 149: 1.69 0.51 2.32; In 7: -2.13 -0.89 1.80; In 34: 2.85 -0.97 0.94; O 100: -1.42 2.19 -2.16; O 162: 1.90 -2.91 -0.57; O 150: -1.75 1.01 2.91; O 97: -1.45 3.10 0.96; O 131: -3.55 0.52 0.71; O 126: -1.67 -3.00 -1.33; In 38: 0.95 -1.24 3.46; In 35: -0.45 3.68 -1.05; O 173: 1.20 -2.14 -3.14", "nuclei": [{"nucleus": "²H of atom 180", "is": "a hydroxyl's H", "neighbours_(and_how_many_O_each_metal_has)": "nearest O at 1.022 and 1.49 Å; its O has In at 2.18 Å (6 O), In at 2.20 Å (6 O), In at 2.24 Å (6 O)", "C_Q_MHz": {"r²SCAN": 0.144, "LAK": 0.138, "HSE06": 0.144}, "η": {"r²SCAN": 0.16, "LAK": 0.18, "HSE06": 0.16}}, {"nucleus": "¹⁷O of atom 154", "is": "a hydroxyl's O", "neighbours_(and_how_many_O_each_metal_has)": "In at 2.18 Å (6 O), In at 2.20 Å (6 O), In at 2.24 Å (6 O); H at 1.022 Å", "from_the_defect_Å": 1.02, "in_the_perfect_film": "In at 2.13 Å (6 O), In at 2.14 Å (6 O), In at 2.14 Å (6 O), In at 2.30 Å (6 O)", "moved_from_there_Å": 0.35, "in_the_perfect_film_in_r²SCAN": {"C_Q_MHz": -2.29, "η": 0.39}, "C_Q_MHz": {"r²SCAN": -3.54, "LAK": -3.79, "HSE06": -3.56}, "η": {"r²SCAN": 0.9, "LAK": 0.79, "HSE06": 0.93}}, {"nucleus": "¹¹⁵In of atom 42", "is": "the most changed metal within 4 Å", "neighbours": "O at 2.08, 2.09, 2.11, 2.19 and 2.26 Å; nearest metal In at 3.16 Å", "from_the_defect_Å": 2.41, "in_the_perfect_film": "O at 2.14, 2.15, 2.19, 2.24, 2.29 and 2.30 Å; nearest metal In at 3.25 Å", "moved_from_there_Å": 0.51, "in_the_perfect_film_in_r²SCAN": {"C_Q_MHz": 179, "η": 0.97}, "C_Q_MHz": {"r²SCAN": -217, "LAK": -214, "HSE06": -231}, "η": {"r²SCAN": 0.48, "LAK": 0.49, "HSE06": 0.48}}], "other_atoms_within_4_Å": {"columns": "the atom (and its neighbours), its distance from the defect in Å, C_Q in MHz in the perfect film in r²SCAN, the same here in r²SCAN, LAK and HSE06, and η here in r²SCAN", "rows": ["O 85 (In3) 1.49 4.71 4.21 3.99 4.40 0.52", "In 2 (6 O) 2.41 198 207 205 217 0.51", "O 139 (In4) 2.71 -1.48 1.52 1.51 1.57 0.18", "O 138 (In3) 2.76 3.02 3.26 3.04 3.46 0.61", "O 89 (In4) 2.79 -1.70 -2.26 -2.17 -2.34 0.61", "In 47 (6 O) 2.82 315 254 251 266 0.35", "In 10 (5 O) 2.90 -147 -97 -97 -104 0.81", "O 149 (In4) 2.91 -3.04 -2.45 -2.29 -2.59 0.63", "In 7 (6 O) 2.93 -155 148 145 156 0.38", "In 34 (6 O) 3.15 284 -281 -278 -296 0.89", "O 100 (In4) 3.38 -1.51 -1.74 -1.60 -1.81 0.89", "O 162 (In3Ga) 3.52 2.75 2.80 2.55 2.98 0.78", "O 150 (In4) 3.55 -2.13 -1.43 -1.31 -1.55 0.24", "O 97 (In4) 3.55 2.04 -1.72 -1.65 -1.79 0.56", "O 131 (In4) 3.66 2.27 -1.73 -1.64 -1.81 0.99", "O 126 (In2Ga) 3.68 5.42 5.47 5.06 5.71 0.61", "In 38 (6 O) 3.79 -325 -337 -337 -354 0.51", "In 35 (6 O) 3.85 -114 -127 -125 -134 0.79", "O 173 (In2Ga) 3.99 -4.30 3.81 -3.44 4.12 0.95"]}, "run_times": ["r²SCAN ground state, with core levels and field gradients, in VASP, 2 runs (180 to 181 atoms): 562 to 705 s each on 16 vCPUs (AMD EPYC).", "LAK ground state, with core levels and field gradients, in VASP (181 atoms): 1,587 s on 16 vCPUs (AMD EPYC).", "HSE06 ground state, with core levels and field gradients, in VASP (181 atoms): 4,895 s on 16 vCPUs (AMD EPYC)."]}